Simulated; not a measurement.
{"formula": "Au2PtIn", "space_group": "P4/mmm", "property": "electric field gradients and quadrupole couplings", "method": {"name": "r²SCAN", "program": "dft", "known_error": "These runs use's own PAW data, which differ from the ground state's."}, "notes": ["The gradients are for atoms at rest. Vzz is the tensor's principal value of largest size. A coupling is the size of eQVzz/h, for the isotope's tabulated quadrupole moment Q (Stone, IAEA, INDC(NDS)-0833, 2021).", "Spin–orbit coupling is left out, which can move the gradients at and beside Au, Pt and In. In our tests it moved some heavy elements' by next to nothing, and Bi's in Bi₂Se₃ by over half.", "We haven't compared a gradient at Pt with measurement, so the known error doesn't cover it."], "caution": "Some of these results are doubtful; see the notes after them.", "values": {"sites": {"Au": {"Vzz_1e21_V_per_m2": -13.1, "asymmetry": 0.79, "Vzz_axis": "at right angles to c", "isotope": "197Au", "quadrupole_coupling_size_MHz": 173, "highest_NQR_line_MHz": 94.9}, "Pt": {"Vzz_1e21_V_per_m2": -7.61, "asymmetry": 0.0}, "In": {"Vzz_1e21_V_per_m2": 5.43, "asymmetry": 0.0, "isotope": "115In", "quadrupole_coupling_size_MHz": 101, "highest_NQR_line_MHz": 16.9}}}, "structure": {"cell": {"a": 4.088, "c": 4.188}, "sites": [["Au", "2e", 0, 0.5, 0.5], ["Pt", "1a", 0, 0, 0], ["In", "1c", 0.5, 0.5, 0]], "relaxed_in": "r²SCAN", "starting_structure": "a calculated one from the Alexandria database"}, "ground_state": {"method": "r²SCAN", "program": "dft", "energy_above_hull_meV_per_atom": 86, "magnetic_order": "none"}, "notes_on_the_results": {"notes": ["By Löwdin's projections in the DFT code, Au's d orbitals hold 9.69 electrons, and dxy + dx²−y² − (dxz + dyz)/2 − dz² is −0.03, with z along the axis of Vzz. These counts move charge from anions to cations, so they compare only between sites with like neighbours, and to about 0.03 electron. A positive imbalance makes Vzz more positive, but uneven p orbitals, which aren't counted, often outweigh it.", "The gradient at Pt is what is left of large parts that cancel.", "The gradient at Au is less sure than the known error says. Those of linear gold(I) were 11 to 38% too small, and those of square-planar gold(III) up to 1.9 mm/s off, most of all where the measured one is near zero.", "At Pt and In, a coarser mesh of k-points may change the gradient by up to a quarter, or by 0.04 × 10²¹ V/m² where it is small."]}, "run_times": {"this_property": ["r²SCAN single point with electric field gradients (4 atoms, 14,112 k-points): 2.8 min on 4 vCPUs (Intel Xeon).", "r²SCAN single point with electric field gradients on a coarser k-mesh as a check (4 atoms, 5,488 k-points): 60 s on 4 vCPUs (Intel Xeon).", "r²SCAN single point (4 atoms, 2,816 k-points): 37 s on 4 vCPUs (Intel Xeon).", "Together these used 18 vCPU-minutes."]}}